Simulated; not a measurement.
{"formula": "CuC6H8O4·2H2O", "space_group": "P-1", "property": "phonon spectrum", "method": {"name": "harmonic phonons by finite displacements in r²SCAN+rVV10", "program": "The DFT code for the forces and phonopy 4.13 for the interpolation, with our own scripts for the force constants and sums", "known_error": "In our tests of r²SCAN on magnetic insulators, mostly with a U, the highest optical frequency at Γ, without any longitudinal shift, was typically 1% from the measured one and at worst 35% (17 crystals), and the entropy, which lacks the spins' part, up to 22% too low (4)."}, "notes": ["The force constants are from frozen waves at 8 distinct wavevectors, on a superlattice that is at least 7 Å across.", "The LO–TO splitting is from Born charges and ε∞ found by perturbation theory with PBEsol+U, on the crystal as relaxed in PBEsol+U, with a U of 7 eV on Cu, so the longitudinal modes and the highest frequency are less sure than the rest.", "The optical frequencies at Γ are without the shift of the longitudinal modes.", "The sums over the modes are given whether or not the crystal survives to each temperature, and leave out anharmonicity, thermal expansion and the spins' part.", "An instability between the calculated wavevectors could be missed, as could a weak one to a uniform strain.", "The Debye temperature is that of a Debye spectrum with the same mean frequency, and can lie far from the usual one, which rests on the sound waves.", "The dispersion's lines are in the reciprocal axes of the conventional cell, and run from Γ up to the wave that doubles the primitive cell. A point with * is interpolated, which is least sure for the lowest branches, and can make a real mode imaginary. At ζ = 0 the longitudinal modes have their shift for that direction. On a superlattice under 10 Å across, a low mode with * can be off by half or more, as one was in our test of HfVGe. Here the interpolation may well make the lowest modes too soft.", "Wavevectors q are in the reciprocal axes of the conventional cell.", "The remaining notes are on the crystal's structure and ground state.", "r²SCAN binds monovalent Cu in oxides too weakly against divalent Cu and the metal, by about 0.1 eV for each Cu atom in our test against measurement. So it makes Cu₂O unstable against CuO and Cu, though the real one is stable.", "Without a U, the gap in r²SCAN+rVV10 of a compound with moments on an open d shell can be several times too narrow.", "r²SCAN+rVV10 can choose the wrong magnetic order, or give one to a crystal that really has none."], "caution": "Some of these results are doubtful; see the notes after them.", "structure": {"cell": {"a": 3.719, "b": 4.735, "c": 11.396, "alpha": 82.76, "beta": 83.28, "gamma": 85.82}, "sites": [["Cu", "1a", 0, 0, 0], ["H", "2i", 0.1258, 0.7912, 0.4415], ["H", "2i", 0.2328, 0.6719, 0.6606], ["H", "2i", 0.2209, 0.4032, 0.3063], ["H", "2i", 0.2307, 0.3931, 0.0963], ["H", "2i", 0.3274, 0.2925, 0.5225], ["H", "2i", 0.4283, 0.0955, 0.1485], ["C", "2i", -0.0468, 0.5004, 0.3326], ["C", "2i", 0.0557, 0.3843, 0.5482], ["C", "2i", 0.1505, 0.2765, 0.7662], ["O", "2i", 0.0061, 0.6923, 0.1285], ["O", "2i", 0.376, 0.0777, 0.7448], ["O", "2i", 0.3348, 0.2041, 0.0755]], "relaxed_in": "r²SCAN+rVV10", "starting_structure": "a measured one from the Crystallography Open Database"}, "values": {"has_imaginary_modes": null, "highest_frequency_cm-1": 3244, "optical_frequencies_at_gamma_cm-1": [71, 79, 106, 106, 127, 133, 164, 165, 189, 211, 220, 224, 240, 253, 288, 300, 326, 376, 382, 429, 467, 533, 550, 645, 649, 716, 721, 740, 787, 789, 830, 905, 917, 919, 950, 958, 993, 997, 1052, 1060, 1089, 1092, 1152, 1223, 1262, 1287, 1305, 1317, 1336, 1378, 1406, 1421, 1459, 1462, 1496, 1500, 1578, 1585, 1669, 1676, 2936, 2960, 3016, 3019, 3028, 3037, 3058, 3073, 3093, 3095, 3150, 3152], "highest_longitudinal_frequency_at_gamma_cm-1": 3230, "frequencies_at_zone_boundary_cm-1": {"q = (0, 0, 1/2)": [22, 31, 49, 62, 89, 122, 128, 129, 147, 161, 175, 176, 212, 212, 216, 228, 241, 288, 303, 311, 364, 426, 433, 462, 540, 542, 639, 650, 716, 727, 739, 785, 792, 831, 906, 915, 920, 948, 961, 993, 997, 1051, 1060, 1089, 1092, 1152, 1224, 1262, 1288, 1308, 1318, 1345, 1379, 1423, 1423, 1460, 1462, 1496, 1500, 1583, 1586, 1672, 1676, 2960, 2962, 3016, 3019, 3028, 3037, 3058, 3073, 3093, 3096, 3150, 3158], "q = (0, 1/2, 1/2)": [35, 52, 82, 88, 112, 122, 123, 133, 144, 145, 161, 167, 208, 223, 226, 250, 255, 288, 326, 329, 382, 388, 408, 471, 532, 549, 650, 651, 708, 721, 746, 781, 798, 832, 903, 906, 919, 953, 960, 986, 998, 1055, 1061, 1088, 1092, 1152, 1224, 1262, 1283, 1309, 1317, 1340, 1380, 1402, 1408, 1463, 1468, 1497, 1503, 1601, 1604, 1669, 1678, 2946, 2948, 3016, 3020, 3028, 3040, 3057, 3074, 3093, 3096, 3155, 3243], "q = (0, 1/2, 0)": [43, 71, 91, 104, 112, 118, 126, 132, 142, 150, 169, 174, 206, 210, 231, 239, 261, 276, 304, 330, 363, 417, 418, 472, 539, 541, 637, 657, 717, 724, 739, 783, 793, 836, 900, 912, 915, 949, 963, 987, 998, 1055, 1061, 1089, 1092, 1152, 1224, 1262, 1283, 1308, 1318, 1339, 1380, 1404, 1407, 1463, 1468, 1497, 1503, 1597, 1607, 1667, 1679, 2944, 2950, 3016, 3020, 3028, 3040, 3057, 3074, 3093, 3096, 3157, 3239], "q = (1/2, 0, 1/2)": [52, 55, 75, 106, 113, 127, 151, 154, 186, 200, 208, 212, 229, 246, 250, 252, 260, 261, 296, 348, 386, 416, 424, 475, 540, 544, 633, 656, 720, 728, 746, 787, 795, 837, 905, 932, 935, 967, 969, 1010, 1012, 1048, 1062, 1088, 1093, 1147, 1229, 1263, 1279, 1316, 1318, 1337, 1375, 1396, 1401, 1432, 1438, 1468, 1485, 1594, 1612, 1663, 1679, 2943, 2954, 3015, 3016, 3025, 3034, 3060, 3077, 3097, 3101, 3148, 3154], "q = (1/2, 0, 0)": [53, 64, 77, 99, 111, 116, 149, 154, 185, 194, 206, 218, 225, 233, 242, 250, 265, 293, 328, 346, 364, 397, 431, 478, 530, 554, 648, 648, 708, 734, 749, 783, 802, 833, 906, 930, 942, 963, 969, 1011, 1012, 1048, 1062, 1088, 1093, 1147, 1228, 1263, 1282, 1317, 1317, 1333, 1377, 1396, 1400, 1432, 1438, 1468, 1485, 1592, 1615, 1663, 1679, 2942, 2955, 3015, 3016, 3025, 3034, 3060, 3077, 3097, 3101, 3148, 3154], "q = (1/2, 1/2, 1/2)": [68, 89, 100, 114, 122, 126, 138, 152, 162, 186, 214, 224, 225, 244, 246, 265, 267, 277, 311, 330, 372, 390, 427, 478, 530, 552, 647, 651, 714, 728, 753, 792, 798, 841, 907, 926, 926, 955, 962, 1005, 1005, 1052, 1063, 1088, 1091, 1146, 1229, 1264, 1280, 1316, 1317, 1332, 1374, 1395, 1396, 1430, 1432, 1460, 1490, 1590, 1603, 1676, 1678, 2928, 2936, 3014, 3017, 3024, 3037, 3059, 3077, 3097, 3102, 3154, 3173], "q = (1/2, 1/2, 0)": [68, 90, 111, 117, 118, 128, 147, 153, 167, 186, 203, 209, 244, 247, 251, 261, 274, 278, 286, 312, 379, 412, 426, 472, 542, 542, 641, 653, 721, 726, 753, 786, 801, 842, 907, 923, 932, 946, 969, 1003, 1005, 1052, 1063, 1088, 1091, 1146, 1229, 1264, 1279, 1316, 1317, 1333, 1374, 1395, 1396, 1430, 1432, 1460, 1490, 1592, 1600, 1675, 1678, 2929, 2935, 3014, 3017, 3024, 3037, 3059, 3077, 3098, 3102, 3154, 3173]}, "dispersion_cm-1": {"(ζ, 0, 0)": {"ζ = 0": [0, 0, 0, 71, 79, 106, 107, 128, 133, 165, 169, 192, 211, 220, 224, 242, 253, 296, 300, 328, 376, 392, 429, 468, 533, 550, 645, 649, 716, 721, 746, 787, 791, 830, 908, 917, 935, 951, 958, 997, 1010, 1052, 1060, 1089, 1092, 1152, 1224, 1262, 1287, 1306, 1317, 1338, 1378, 1407, 1421, 1461, 1462, 1497, 1500, 1585, 1613, 1670, 1676, 2960, 2973, 3016, 3019, 3028, 3037, 3058, 3074, 3093, 3096, 3150, 3159], "ζ = 1/4*": [25, 50, 66, 78, 109, 112, 133, 157, 162, 187, 201, 203, 209, 224, 231, 240, 247, 287, 332, 335, 352, 403, 435, 468, 532, 551, 646, 649, 712, 727, 748, 783, 797, 833, 907, 923, 939, 960, 962, 1002, 1014, 1050, 1061, 1089, 1092, 1150, 1225, 1263, 1284, 1311, 1318, 1335, 1378, 1403, 1411, 1444, 1449, 1482, 1494, 1591, 1614, 1666, 1677, 2946, 2974, 3015, 3017, 3027, 3035, 3059, 3075, 3095, 3099, 3147, 3157], "ζ = 1/2": [53, 64, 77, 99, 111, 116, 149, 154, 185, 194, 206, 218, 225, 233, 242, 250, 265, 293, 328, 346, 364, 397, 431, 478, 530, 554, 648, 648, 708, 734, 749, 783, 802, 833, 906, 930, 942, 963, 969, 1011, 1012, 1048, 1062, 1088, 1093, 1147, 1228, 1263, 1282, 1317, 1317, 1333, 1377, 1396, 1400, 1432, 1438, 1468, 1485, 1592, 1615, 1663, 1679, 2942, 2955, 3015, 3016, 3025, 3034, 3060, 3077, 3097, 3101, 3148, 3154]}, "(0, ζ, 0)": {"ζ = 0": [0, 0, 0, 71, 79, 106, 109, 127, 133, 164, 165, 190, 211, 220, 227, 242, 253, 292, 300, 338, 376, 383, 429, 468, 533, 550, 647, 649, 719, 721, 745, 787, 797, 830, 905, 917, 920, 950, 958, 993, 997, 1052, 1060, 1089, 1092, 1152, 1223, 1262, 1287, 1305, 1317, 1337, 1378, 1407, 1421, 1462, 1463, 1499, 1500, 1585, 1602, 1670, 1676, 2958, 2960, 3016, 3020, 3028, 3037, 3058, 3073, 3093, 3095, 3150, 3222], "ζ = 1/4*": [17, 63, 72, 83, 100, 103, 123, 130, 136, 159, 163, 182, 208, 219, 225, 232, 263, 280, 317, 321, 370, 406, 420, 471, 535, 547, 641, 653, 716, 722, 744, 782, 796, 833, 904, 911, 920, 950, 961, 989, 998, 1054, 1061, 1090, 1091, 1152, 1223, 1262, 1285, 1306, 1317, 1338, 1379, 1406, 1413, 1462, 1466, 1498, 1502, 1593, 1604, 1669, 1677, 2946, 2958, 3016, 3020, 3028, 3038, 3058, 3073, 3093, 3095, 3154, 3234], "ζ = 1/2": [43, 71, 91, 104, 112, 118, 126, 132, 142, 150, 169, 174, 206, 210, 231, 239, 261, 276, 304, 330, 363, 417, 418, 472, 539, 541, 637, 657, 717, 724, 739, 783, 793, 836, 900, 912, 915, 949, 963, 987, 998, 1055, 1061, 1089, 1092, 1152, 1224, 1262, 1283, 1308, 1318, 1339, 1380, 1404, 1407, 1463, 1468, 1497, 1503, 1597, 1607, 1667, 1679, 2944, 2950, 3016, 3020, 3028, 3040, 3057, 3074, 3093, 3096, 3157, 3239]}, "(0, 0, ζ)": {"ζ = 0": [0, 0, 0, 71, 79, 106, 106, 127, 133, 164, 165, 191, 211, 220, 225, 244, 253, 289, 300, 328, 376, 387, 429, 467, 533, 550, 646, 649, 716, 721, 740, 787, 794, 830, 905, 917, 919, 950, 958, 993, 997, 1052, 1060, 1089, 1092, 1152, 1224, 1262, 1287, 1308, 1317, 1346, 1378, 1421, 1423, 1460, 1462, 1496, 1500, 1584, 1585, 1671, 1676, 2960, 2960, 3016, 3019, 3028, 3037, 3058, 3073, 3093, 3095, 3150, 3158], "ζ = 1/4*": [14, 19, 57, 70, 75, 102, 121, 127, 137, 163, 169, 192, 208, 217, 219, 230, 261, 290, 294, 317, 370, 408, 432, 465, 535, 548, 642, 650, 716, 724, 740, 786, 793, 831, 905, 916, 919, 949, 960, 993, 997, 1052, 1060, 1089, 1092, 1152, 1224, 1262, 1288, 1308, 1318, 1345, 1378, 1422, 1424, 1460, 1462, 1496, 1500, 1583, 1586, 1672, 1676, 2960, 2961, 3016, 3019, 3028, 3037, 3058, 3073, 3093, 3095, 3150, 3158], "ζ = 1/2": [22, 31, 49, 62, 89, 122, 128, 129, 147, 161, 175, 176, 212, 212, 216, 228, 241, 288, 303, 311, 364, 426, 433, 462, 540, 542, 639, 650, 716, 727, 739, 785, 792, 831, 906, 915, 920, 948, 961, 993, 997, 1051, 1060, 1089, 1092, 1152, 1224, 1262, 1288, 1308, 1318, 1345, 1379, 1423, 1423, 1460, 1462, 1496, 1500, 1583, 1586, 1672, 1676, 2960, 2962, 3016, 3019, 3028, 3037, 3058, 3073, 3093, 3096, 3150, 3158]}}, "density_of_states": {"bin_width_cm-1": 200, "percent_of_modes": [15, 14, 6, 9, 9, 8, 10, 9, 4, 0, 0, 0, 0, 0, 3, 13, 0]}, "mean_frequency_cm-1": 1139, "mean_frequency_by_element_cm-1": {"Cu": 201, "H": 1676, "C": 872, "O": 486}, "debye_temperature_of_the_mean_frequency_K": 2184, "widest_gap_cm-1": 1248, "branch_groups": [{"branches": 23, "range_cm-1": [0, 440], "kinetic_energy_percent": {"O": 51, "C": 26, "Cu": 12, "H": 11}}, {"branches": 1, "range_cm-1": [462, 479], "kinetic_energy_percent": {"O": 64, "Cu": 24}}, {"branches": 2, "range_cm-1": [529, 554], "kinetic_energy_percent": {"O": 45, "H": 27, "C": 26}}, {"branches": 2, "range_cm-1": [633, 657], "kinetic_energy_percent": {"C": 38, "O": 37, "H": 24}}, {"branches": 3, "range_cm-1": [706, 753], "kinetic_energy_percent": {"H": 41, "O": 31, "C": 27}}, {"branches": 2, "range_cm-1": [781, 802], "kinetic_energy_percent": {"H": 71, "C": 20}}, {"branches": 1, "range_cm-1": [830, 842], "kinetic_energy_percent": {"H": 89}}, {"branches": 5, "range_cm-1": [900, 971], "kinetic_energy_percent": {"H": 54, "C": 24, "O": 21}}, {"branches": 2, "range_cm-1": [986, 1015], "kinetic_energy_percent": {"H": 93}}, {"branches": 2, "range_cm-1": [1048, 1063], "kinetic_energy_percent": {"C": 69, "H": 29}}, {"branches": 2, "range_cm-1": [1088, 1093], "kinetic_energy_percent": {"C": 64, "H": 34}}, {"branches": 1, "range_cm-1": [1146, 1153], "kinetic_energy_percent": {"H": 79, "C": 18}}, {"branches": 1, "range_cm-1": [1223, 1230], "kinetic_energy_percent": {"H": 74, "C": 22}}, {"branches": 1, "range_cm-1": [1262, 1264], "kinetic_energy_percent": {"H": 74, "C": 25}}, {"branches": 1, "range_cm-1": [1279, 1288], "kinetic_energy_percent": {"H": 58, "C": 31, "O": 12}}, {"branches": 2, "range_cm-1": [1305, 1320], "kinetic_energy_percent": {"H": 84, "C": 13}}, {"branches": 1, "range_cm-1": [1332, 1346], "kinetic_energy_percent": {"H": 49, "C": 38, "O": 13}}, {"branches": 1, "range_cm-1": [1374, 1380], "kinetic_energy_percent": {"H": 52, "C": 43}}, {"branches": 2, "range_cm-1": [1395, 1424], "kinetic_energy_percent": {"C": 57, "H": 30, "O": 13}}, {"branches": 4, "range_cm-1": [1430, 1503], "kinetic_energy_percent": {"H": 91}}, {"branches": 2, "range_cm-1": [1577, 1635], "kinetic_energy_percent": {"C": 65, "O": 29}}, {"branches": 2, "range_cm-1": [1663, 1680], "kinetic_energy_percent": {"H": 91}}, {"branches": 6, "range_cm-1": [2928, 3040], "kinetic_energy_percent": {"H": 94}}, {"branches": 1, "range_cm-1": [3057, 3060], "kinetic_energy_percent": {"H": 91}}, {"branches": 1, "range_cm-1": [3073, 3077], "kinetic_energy_percent": {"H": 91}}, {"branches": 2, "range_cm-1": [3093, 3102], "kinetic_energy_percent": {"H": 92}}, {"branches": 2, "range_cm-1": [3147, 3244], "kinetic_energy_percent": {"H": 94}}], "zero_point_energy_meV_per_atom": 211.7, "vibrational_free_energy_meV_per_atom": {"50 K": 212, "100 K": 211, "200 K": 205, "298 K": 197, "600 K": 151, "1000 K": 54}, "vibrational_entropy_J_per_K_mol_atoms": {"50 K": 1.0, "100 K": 2.9, "200 K": 6.8, "298 K": 10.1, "600 K": 18.8, "1000 K": 27.7}, "isochoric_heat_capacity_J_per_K_mol_atoms": {"50 K": 1.7, "100 K": 4.1, "200 K": 7.1, "298 K": 9.6, "600 K": 15.4, "1000 K": 19.3}, "isochoric_specific_heat_at_298_K_J_per_g_K": 0.984, "mean_on_site_force_constant_N_per_m": {"Cu": 236, "H": 224, "C": 826, "O": 458}, "rms_displacement_along_one_axis_at_298_K_Å": null, "rms_displacement_along_one_axis_at_0_K_Å": null, "rms_displacement_by_axis_at_298_K_Å": null}, "ground_state": {"method": "r²SCAN+rVV10", "program": "dft", "energy_above_hull_meV_per_atom": 115, "magnetic_order": "ferromagnetic", "kind_of_order_is_decided_in_this_method": false}, "notes_on_the_results": {"notes": ["No mode is imaginary at the wavevectors that were calculated. Between them the interpolation dips to 31i cm⁻¹ in a few modes, which is probably its own error. Calculated directly at q = (1/4, 0, 1/4), where it gave 26i, the lowest mode is 38 cm⁻¹.", "The mode of 22 cm⁻¹ at q = (0, 0, 1/2) is within the calculation's noise of zero, and so might be imaginary.", "The zone's boundary is listed only where a wave doubles the cell. The softest mode there has 45% of its kinetic energy on O, 36% on Cu and 15% on C.", "The displacements are unsettled and may be far off, and the sums at 50 to 200 K are less sure than the rest, since they rest on the longest waves, which the interpolation makes too soft.", "The forces are those of its calculated ferromagnetic order at 0 K.", "The remaining notes are on the crystal's structure and ground state.", "Its volume ends 7% smaller than in the measured structure from which it began. The calculation leaves out thermal and zero-point expansion.", "The magnetic order is undecided, since the lowest states are too close to rank with confidence.", "The gap depends on the order: in r²SCAN+rVV10 and on the same k-points, another state, with opposed spins and no net moment, has a gap that is 0.20 eV wider."]}, "run_times": {"this_property": ["r²SCAN+rVV10 single point, 391 runs (spin-polarised): from 15 s (25 atoms, 144 k-points) to 69 s (100 atoms, 32 k-points) on 16 vCPUs, summing to 4.0 h.", "PBEsol+U single point, 2 runs (25 atoms, 48 k-points, spin-polarised): 12 to 14 s each on 4 vCPUs (AMD EPYC).", "PBEsol+U search for the lowest filling of the orbitals (25 atoms, 12 k-points, spin-polarised, light settings): 7 s on 4 vCPUs (AMD EPYC).", "PBEsol+U relaxation, 3 runs (25 atoms, spin-polarised): from 12 s (48 k-points, 2 steps) to 26 s (48 k-points, 14 steps) on 16 vCPUs (AMD EPYC), summing to 61 s.", "PBEsol+U single point with band energies, 2 runs (25 atoms, 210 k-points, spin-polarised): 15 s (bands at 29 k-points) and 20 s (bands at 182 k-points) on 16 vCPUs (AMD EPYC).", "PBEsol+U DFPT permittivity and Born charges with their ground state (25 atoms, 80 k-points, further k-points of its own for the field's response, spin-polarised): 35 s on 16 vCPUs (AMD EPYC).", "phonopy, phonon spectrum and thermal properties from given force constants (25 atoms): 22 s on 4 vCPUs (AMD EPYC).", "phonopy, phonon density of states from given force constants (25 atoms): 10 s on 4 vCPUs (AMD EPYC).", "phonopy, phonon dispersion from given force constants (25 atoms): 4 s on 4 vCPUs (Intel Xeon).", "Together these used 64 vCPU-hours."]}}